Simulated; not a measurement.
{"formula": "BaNd2O4", "space_group": "Pnma", "property": "vacancy", "of": {"defect": "O vacancy", "site": ["O", "4c", 0.376, 0.25, 0.5179], "charge": 0}, "method": {"name": "r²SCAN supercell, relaxed in a fixed cell", "program": "our DFT code", "known_error": "In 25 pure metals the vacancy's energy was 0.3 eV from the measured one on average and up to 1.1 eV off, and O's in twelve oxides 0.8 eV and up to 1.9; no alloy or metallic compound was checked, and of magnetic compounds only two oxides, whose O vacancies were 0.3 and 0.9 eV too high."}, "notes": ["It is in a supercell of 84 atoms that repeats every 10.6 Å.", "The 4f electrons of Nd are held in the core, so a vacancy's electrons or holes can't change their number here. If they do in the real crystal, the vacancy takes less energy.", "In the compound the chemical potential of O is at most its element's, and wherever it is lower, the vacancy costs less by as much.", "Only the neutral defect was calculated, though in a crystal with a gap a charged one may cost less.", "An element's sites are numbered in the order in which the structure lists them.", "The remaining notes are on the crystal's structure and ground state.", "Nd is calculated as trivalent, with its 4f electrons held in the core, so their moment and levels are left out. Its PAW file is pslibrary's, regenerated with an added f projector that was set by agreement with VASP.", "The gap in r²SCAN is usually too narrow, but the 4f levels that are left out, above all Pr's and Tb's, can really lie inside a wide gap, and make the real one narrower still."], "caution": "The crystal's structure or ground state is in some doubt; see the notes after the results.", "structure": {"cell": {"a": 10.631, "b": 3.617, "c": 12.523}, "sites": [["Ba", "4c", 0.2495, 0.25, 0.1473], ["Nd", "4c", 0.075, 0.25, 0.8874], ["Nd", "4c", 0.0811, 0.25, 0.389], ["O", "4c", 0.0705, 0.25, 0.5771], ["O", "4c", 0.2873, 0.25, 0.8284], ["O", "4c", 0.376, 0.25, 0.5179], ["O", "4c", 0.4869, 0.25, 0.2828]], "relaxed_in": "r²SCAN", "starting_structure": "a calculated one from the Materials Project"}, "values": {"formation_energy_with_its_atom_put_in_its_element_eV": 6.68, "the_same_with_no_atom_moved_eV": 6.85, "element_as": "O₂ molecules", "change_of_net_moment_without_4f_moments_muB": 0.0}, "ground_state": {"method": "r²SCAN", "program": "our DFT code", "energy_above_hull_meV_per_atom": 0, "magnetic_order_without_4f_moments": "none"}, "notes_on_the_results": {"notes": ["Of the sites that DFT relaxed, the cheapest is O3.", "Relaxing moves the nearest atoms: 3 Nd by 0.08 Å outwards; 2 Ba by 0.08 Å outwards.", "The crystal's gap in r²SCAN is 3.59 eV, and the vacancy leaves 2.0 electrons in it, about 3.2 eV above the valence band.", "A learned potential (PET-OMat) gave DFT its first guesses, and found no other low minimum by pushing the atoms around this vacancy. Also relaxed: O2, 0.07 eV higher (its largest move is Ba's 0.08 Å and its highest filled level lies about 2.9 eV above the valence band); O1, 0.07 eV higher (its largest move is Nd's 0.09 Å and its highest filled level lies about 3.2 eV above the valence band); O4, 0.15 eV higher (its largest move is Ba's 0.08 Å and its highest filled level lies about 3.3 eV above the valence band).", "The remaining notes are on the crystal's structure and ground state.", "Learned potentials relaxed some other structures of this formula and put them higher, and DFT didn't calculate them, so one may still be lower."]}, "run_times": {"this_property": ["The learned potential PET-OMat, relaxations of a supercell with a vacancy (83 atoms, 4 defect positions): 40 s on 16 vCPUs (Intel Xeon).", "Our DFT code, r²SCAN relaxation in a fixed cell, 6 runs (4 k-points): from 21 s (84 atoms, 5 steps) to 2.1 min (83 atoms, spin-polarised, 4 steps) on 16 vCPUs, summing to 5.7 min.", "Our DFT code, r²SCAN single point, 17 runs: from 12 s (28 atoms, 81 k-points) to 11 min (83 atoms, 3×3×3 k-mesh, spin-polarised) on 16 vCPUs, summing to 30 min.", "Our DFT code, r²SCAN single point (28 atoms, 12 k-points): 27 s on 4 vCPUs (Intel Xeon).", "Together these used 9.8 vCPU-hours.", "Its runs, timed or not, include those on the perfect crystal, but not any shared ones behind its element's energy."]}}